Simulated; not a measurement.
{"formula": "Ni0.938Cu0.062O", "space_group": "Fm-3m", "property": "random alloy", "of": {"alloy": "Ni1-xCuxO", "x": 0.062}, "method": {"name": "r²SCAN+U (U = 2.4 eV on Ni) on a special quasirandom cell of 64 atoms, at 0 K and without the entropy of mixing; the gap is HSE06's without spin–orbit coupling, from that cell's highest filled level to its lowest empty one", "program": "The DFT code, and icet 4.0 for the arrangement", "known_error": "In our tests on 44 magnetic insulators of 3d metals, HSE06 missed the measured gap, mostly an edge of absorption, by 0.7 eV on average, and was usually too wide."}, "notes": ["The gap is that of one small arrangement, whose outermost levels may lie on a few atoms, so it can differ in a larger cell.", "In our tests two codes' mixing energies differed by up to 1.3 meV per atom, which here would be 0.04 eV in the interaction parameter.", "The cell's spins were started in the antiferromagnetic order that was found for NiO. No other start was tried, so a lower state may exist, and a real alloy's spins may be disordered. The mixing energy is taken from each end member's own lowest state, which for CuO is antiferromagnetic.", "HSE06 can hold up the moments of an open d shell, and open a false gap in a compound that is really a metal, or make a real gap far too wide.", "r²SCAN+U can choose the wrong magnetic order for an end member, or give one to a crystal that really has none.", "The cell holds only 2 Cu atoms, so it is a rough stand-in for a random alloy.", "The distances are means over each shared site's 6 nearest atoms.", "The formation energy is relative to Ni's fitted energy, fcc Cu and O₂'s fitted energy.", "r²SCAN binds monovalent Cu in oxides too weakly against divalent Cu and the metal, by about 0.1 eV for each Cu atom in our test against measurement. So it makes Cu₂O unstable against CuO and Cu, though the real one is stable."], "caution": "Some of these results are doubtful; see the notes after them.", "values": {"band_gap_eV": 2.95, "mixing_energy_meV_per_atom": 5.6, "interaction_parameter_eV_per_shared_site": 0.192, "formation_energy_eV_per_atom": -1.193, "net_spin_moment_μB_per_atom": null, "mean_sizes_of_spin_moments_in_atomic_spheres_μB": {"Ni": 1.65, "Cu": 0.63}, "density_g_per_cm3": 6.79, "volume_Å3_per_atom": 9.17, "volume_above_vegards_law_percent": 0.1, "mean_nearest_neighbour_distances_Å": {"Ni–O": 2.09, "Cu–O": 2.11}}, "structure": {"cell": {"a": 4.186}, "sites": [[{"Ni": 0.938, "Cu": 0.062}, "4a", 0, 0, 0], ["O", "4b", 0.5, 0.5, 0.5]], "relaxed_in": "r²SCAN+U", "starting_structure": "one between the relaxed NiO and CuO, both begun in the structure of NiO, which is a measured one from the Crystallography Open Database"}, "ground_state": {"method": "r²SCAN+U", "program": "dft", "energy_above_hull_meV_per_atom": 17}, "notes_on_the_results": {"notes": ["By a learned potential, CuO would distort in this structure and gain 177 meV per atom. Its energy and volume leave that out, while the alloy's cell was free to distort, so the mixing energy may be too low, and the departure from Vegard's law may be the distortion's.", "Among measured and predicted phases the hull is of NiO (Fm-3m) and CuO (C2/c), and lies 11 meV per atom below the end members in this structure, from which the mixing energy is taken.", "The cell's net moment of 0.03 μB per atom doesn't count as a value, since it depends on how this one arrangement shares the atoms between the two directions of spin.", "The structure is the supercell's average, in NiO's symmetry, and the atoms lie up to 0.15 Å from its sites. A learned potential took the relaxation's first steps, and DFT finished it."]}, "run_times": {"this_property": ["r²SCAN+U single point, 10 runs: from 2 s (2 atoms, 8×8×8 k-mesh, light settings) to 7 s (4 atoms, 1,323 k-points, spin-polarised) on 4 vCPUs (Intel Xeon), summing to 35 s.", "r²SCAN+U relaxation, 2 runs (spin-polarised, 5 steps): 7 s (4 atoms, 256 k-points) and 10 s (2 atoms, 8×8×8 k-mesh) on 4 vCPUs (Intel Xeon).", "r²SCAN+U single point with band energies, 2 runs (4 atoms, 1,323 k-points, spin-polarised): 10 s (bands at 35 k-points) and 11 s (bands at 156 k-points) on 4 vCPUs (Intel Xeon).", "The learned potential PET-MAD, first guess at the structure, which DFT may not use (2 atoms): 8 s on 4 vCPUs (AMD EPYC).", "r²SCAN single point, 10 runs: from 3 s (2 atoms, 11×11×11 k-mesh, light settings) to 11 s (8 atoms, 432 k-points, spin-polarised, light settings) on 4 vCPUs (Intel Xeon), summing to 74 s.", "r²SCAN single point (8 atoms, 3,456 k-points, spin-polarised): 17 s on 16 vCPUs (Intel Xeon).", "r²SCAN relaxation, 3 runs (2 atoms, spin-polarised): from 12 s (22×22×22 k-mesh, 4 steps) to 17 s (17×17×17 k-mesh, 5 steps) on 4 vCPUs (Intel Xeon), summing to 43 s.", "r²SCAN relaxation, 2 runs (spin-polarised): 9 s (8 atoms, 486 k-points, 7 steps) and 19 s (4 atoms, 5,324 k-points, 6 steps) on 16 vCPUs (Intel Xeon).", "r²SCAN single point with band energies (8 atoms, 3,456 k-points, bands at 270 k-points, spin-polarised): 19 s on 16 vCPUs (Intel Xeon).", "The learned potential PET-OMat, relaxations of the shaken end members, with the choice of their supercell (64 atoms): 1.9 min on 4 vCPUs (AMD EPYC).", "icet and the learned potential PET-OMat, search for a special quasirandom structure, and its relaxation to start DFT from (64 atoms): 20 s on 4 vCPUs (AMD EPYC).", "r²SCAN+U relaxation, unconverged (64 atoms, 100 k-points, spin-polarised, 6 steps): 22 min on 16 vCPUs (Intel Xeon).", "r²SCAN+U relaxation (64 atoms, 100 k-points, spin-polarised, 6 steps): 25 min on 16 vCPUs (Intel Xeon).", "r²SCAN+U single point (64 atoms, 180 k-points, spin-polarised): 14 min on 16 vCPUs (Intel Xeon).", "r²SCAN+U single point with band energies, 4 runs (64 atoms, 180 k-points, spin-polarised): from 7.0 min (bands at 78 k-points) to 18 min (bands at 15 k-points) on 16 vCPUs, summing to 53 min.", "HSE06 single point with band energies (64 atoms, 8 k-points, bands at 3 k-points, spin-polarised): 6.0 min on 32 vCPUs (Intel Xeon).", "Together these used 34 vCPU-hours.", "Its runs, timed or not, include those on its pure end members."]}}